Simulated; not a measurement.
{"formula": "K2Ag2TeO6", "space_group": "C2/m", "property": "electric field gradients and quadrupole couplings", "method": {"name": "r²SCAN", "program": "dft", "known_error": "In our tests on 74 crystals, none a known magnet or with a U, 83 quadrupole couplings lay typically 10% from the measured ones, but small ones can be far off, and in four salts with nearly degenerate d orbitals Fe's Mössbauer splittings were mostly 1.6 to 3 times too large."}, "notes": ["The gradients are for atoms at rest. Vzz is the tensor's principal value of largest size. A coupling is the size of eQVzz/h, for the isotope's tabulated quadrupole moment Q (Stone, IAEA, INDC(NDS)-0833, 2021). A site's number counts its element's sites in the structure's order.", "Spin–orbit coupling is left out, which can move the gradients at and beside Te. In our tests it moved some heavy elements' by next to nothing, and Bi's in Bi₂Se₃ by over half.", "The gradients are those of the magnetic state, whose order, uneven filling of the orbitals or slight distortion can give a site a gradient or an asymmetry that the structure's symmetry forbids. Where it makes a site's atoms differ, the largest is given. An NQR line leaves out the hyperfine field of that order, which would split it.", "The remaining notes are on the crystal's structure and ground state.", "r²SCAN can choose the wrong magnetic order, or give one to a crystal that really has none."], "caution": "Some of these results are doubtful; see the notes after them.", "structure": {"cell": {"a": 6.108, "b": 9.359, "c": 6.654, "beta": 113.81}, "sites": [["K", "4g", 0, 0.1846, 0], ["Ag", "4h", 0, 0.3327, 0.5], ["Te", "2c", 0, 0, 0.5], ["O", "4i", 0.223, 0, 0.3482], ["O", "8j", 0.1865, 0.148, 0.6951]], "relaxed_in": "r²SCAN", "starting_structure": "a calculated one, made by putting other elements into a structure from the Materials Project or the Crystallography Open Database and relaxing it with the learned potential PET-OMat"}, "values": {"sites": {"K": {"Vzz_1e21_V_per_m2": -3.79, "asymmetry": 0.33, "Vzz_axis": "at 51° to its shortest bond (to O)", "isotope": "39K", "quadrupole_coupling_size_MHz": 5.53, "highest_NQR_line_MHz": 2.81}, "Ag": {"Vzz_1e21_V_per_m2": 7.25, "asymmetry": 0.8}, "Te": {"Vzz_1e21_V_per_m2": 8.08, "asymmetry": 0.47}, "O1": {"Vzz_1e21_V_per_m2": 8.72, "asymmetry": 0.3, "isotope": "17O", "quadrupole_coupling_size_MHz": 5.4, "highest_NQR_line_MHz": 1.59}, "O2": {"Vzz_1e21_V_per_m2": -9.98, "asymmetry": 0.82, "isotope": "17O", "quadrupole_coupling_size_MHz": 6.17, "highest_NQR_line_MHz": 1.68}}}, "ground_state": {"method": "r²SCAN", "program": "dft", "energy_above_hull_meV_per_atom": 19, "magnetic_order": "antiferromagnetic"}, "notes_on_the_results": {"notes": ["Where the asymmetry is near 1, Vzz's sign and axis say little.", "The remaining notes are on the crystal's structure and ground state.", "Without a U, the gap in r²SCAN of a compound with moments on an open d shell can be several times too narrow."]}, "run_times": {"this_property": ["r²SCAN single point with electric field gradients (22 atoms, 120 k-points, spin-polarised): 51 s on 16 vCPUs (Intel Xeon)."]}}